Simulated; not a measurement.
{"subject": "Segregation of C as an interstitial to the coincidence interface of RhAl(110) with O-terminated α-quartz SiO2(0001)", "series": ["Guests as interstitials at the coincidence interface of RhAl(110) with O-terminated α-quartz SiO2(0001), in which the guest changes", "C as an interstitial at the interfaces of RhAl (CsCl type), in which the other material or the faces that meet changes"], "method": "Plane-wave PAW r²SCAN, at a cutoff of 540 eV, with no spin–orbit coupling, zero-point energy or entropy. The periodic cell has 224 sites and one guest for every 1.25 nm² of the interface, 8.4 Å from its images. Its size is fixed, and its second interface, whose atoms are held, is 12.4 Å away across the RhAl. The learned potential PET-MAD proposed forms at the interface from 66 starts. r²SCAN relaxed 6 of those forms, mostly the likeliest to be lowest. The perfect crystal, in a cell of 128 sites, was searched likewise. The potential also started the guest on the host's sites, with that atom pushed into a hole or onto the face, and in further holes. Forms that DFT found lower from those are included. Throughout, the perfect crystal included, the guest is an added atom. It may prefer another sort of site, which isn't compared here. A guest beside a vacancy wasn't tried, and a large one may lie lower there. Nor was it tried on the sites of the SiO2 or inside that, where it may lie lower. Relaxations ran to 0.015 eV/Å, looser than the program's default, on 3 k-points with a Gaussian smearing of 0.25 eV. Each energy is a single point on 21 k-points, at a smearing of 0.15 eV, with a search for lower electronic states, extrapolated to no smearing. In those the program solves a few k-points and interpolates to the rest, which isn't its default, and the search's trials take a coarser mesh. The other cells' meshes are about as dense. The other methods are such single points on r²SCAN's lowest structures, scaled to their own volume of RhAl: PBEsol (510 eV, lengths × 0.9977) and RPBE (510 eV, lengths × 1.0142). Neighbours are an element's atoms up to 1.25 times as far as its nearest. A segregation energy is a form's energy less that of the guest's lowest form in the perfect crystal, so a negative one means that the interface binds it. Whether the guest would dissolve or precipitate isn't tested.", "known_errors": "In our tests on 6 cases at interfaces, twice the area moved the lowest segregation energy by 0.04 eV on average (8% of the mean size, and at most 0.11 eV), and the change in the work of separation by 0.07 eV on average (8% of the mean size, and at most 0.18 eV). Harder searches on other potentials found a form over 0.05 eV lower, in the bulk or at the interface, in none of 20 random cases, and on the faces in 4 of 20. None of those tests had a compound wire or SiO2. An added guest in a conducting compound has many forms. ", "lab_check": "Too few measurements could be compared to pass or fail our segregation energies at interfaces. Against the only one, a loosely measured enthalpy at Al's interface with Al₂O₃, r²SCAN bound the guest too weakly, by 57% of the measured size.", "clean_interface": {"method": "r²SCAN", "surface_cells_of_wire_and_partner": [10, 6], "angle_between_their_shortest_lattice_vectors_deg": 0.0, "wire_strain_percent": 0, "partner_principal_strains_percent": [0.9, -1.1], "wire_thickness_A": 12.4, "partner_thickness_A": 11.0, "wire_atoms_in_a_full_layer": 20, "wire_atoms_added_at_the_interface": 2, "wires_outer_layers": [{"atoms": 2, "spacing_from_the_partners_first_layer_A": 0.04}, {"atoms": 20, "spacing_from_the_partners_first_layer_A": 2.06}], "pairs_across_the_interface": {"Al-O": {"shortest_A": 1.72, "within_2.24_A": {"pairs_per_nm2": 12.8, "mean_A": 1.83}}, "Al-Si": {"shortest_A": 2.69, "within_2.78_A": {"pairs_per_nm2": 0.8, "mean_A": 2.69}}, "Rh-O": {"shortest_A": 2.26, "within_2.5_A": {"pairs_per_nm2": 2.4, "mean_A": 2.31}}, "Rh-Si": {"shortest_A": 3.27}}, "work_of_separation_J_m2": 5.13, "parted_face": "The faces keep the interface's own arrangement or number of atoms, so they aren't both perfect.", "work_of_adhesion_against_a_perfect_face_J_m2": 4.9, "work_of_parting_one_layer_within_the_wire_J_m2": 3.95, "bonds_that_the_partners_bare_face_formed_A": {"O-O": [1.37, 1.61, 1.61, 1.61, 1.62]}, "partner": "Every layer of it has distorted, by 0.22 to 1.19 Å.", "found_by": "learned potentials' searches over translations and the number of the wire's formula units, with the lowest forms relaxed in r²SCAN. The orientation and termination were chosen, and the interface was kept sharp.", "antisites": "The clean interface already has Rh on a site of the crystal's Al (1.0 Å from the plane). Sites here are named by their atoms in the clean cell. So a guest or vacancy in such an atom's place is really on the other sublattice, and its binding includes that antisite's removal, while the other element in its place restores the crystal's order."}, "in_the_perfect_crystal": [{"form": "interstitial", "r²SCAN": {"nearest_site_of_the_clean_cell_A": 1.49, "guest_to_neighbours_A": {"Al": [1.85, 1.85], "Rh": [2.13, 2.13, 2.13, 2.13]}, "guest_Voronoi_volume_A3": 8.4, "largest_move_of_the_host_A": 0.36, "guest_Bader_charge_e": -1.79}}, {"form": "interstitial", "r²SCAN": {"nearest_site_of_the_clean_cell_A": 1.49, "guest_to_neighbours_A": {"Rh": [1.88, 1.88], "Al": [2.1, 2.1, 2.1, 2.1]}, "guest_Voronoi_volume_A3": 8.2, "largest_move_of_the_host_A": 0.39, "guest_Bader_charge_e": -2.07, "above_the_lowest_eV": 0.4}}], "at_the_interface": [{"form": "interstitial, 0.2 Å from the plane", "such_places_per_nm2": 0.8, "r²SCAN": {"nearest_site_of_the_clean_cell_A": 1.76, "guest_to_neighbours_A": {"Rh": [1.79, 1.95, 1.97]}, "guest_Voronoi_volume_A3": 13.8, "largest_move_of_the_host_A": 0.34, "guest_Bader_charge_e": -0.44, "segregation_energy_eV": -4.1}}, {"form": "interstitial, 0.3 Å from the plane", "such_places_per_nm2": 0.8, "r²SCAN": {"nearest_site_of_the_clean_cell_A": 1.42, "guest_to_neighbours_A": {"Rh": [1.79, 1.93, 1.98], "Al": [1.9]}, "guest_Voronoi_volume_A3": 11.1, "largest_move_of_the_host_A": 0.89, "guest_Bader_charge_e": -0.97, "segregation_energy_eV": -3.57}}, {"form": "interstitial, 1.2 Å from the plane", "such_places_per_nm2": 0.8, "r²SCAN": {"nearest_site_of_the_clean_cell_A": 1.38, "guest_to_neighbours_A": {"Rh": [1.91, 1.93, 2.11], "Al": [2.01, 2.03]}, "guest_Voronoi_volume_A3": 10.4, "largest_move_of_the_host_A": 0.7, "guest_Bader_charge_e": -1.33, "segregation_energy_eV": -2.55}}, {"form": "interstitial, 1.3 Å from the plane", "such_places_per_nm2": 0.8, "r²SCAN": {"nearest_site_of_the_clean_cell_A": 1.54, "guest_to_neighbours_A": {"Rh": [1.91, 1.92, 2.08], "Al": [1.98, 2.01]}, "guest_Voronoi_volume_A3": 9.7, "largest_move_of_the_host_A": 0.49, "guest_Bader_charge_e": -1.43, "segregation_energy_eV": -2.52}}, {"form": "interstitial, 1.3 Å from the plane", "such_places_per_nm2": 0.8, "r²SCAN": {"nearest_site_of_the_clean_cell_A": 1.53, "guest_to_neighbours_A": {"Rh": [1.94, 1.94, 2.13], "Al": [1.95, 1.99]}, "guest_Voronoi_volume_A3": 10.2, "largest_move_of_the_host_A": 0.48, "guest_Bader_charge_e": -1.48, "segregation_energy_eV": -2.42}}, {"form": "interstitial, 1.3 Å from the plane", "such_places_per_nm2": 0.8, "r²SCAN": {"nearest_site_of_the_clean_cell_A": 1.58, "guest_to_neighbours_A": {"Rh": [1.89, 1.93, 2.06], "Al": [2.01, 2.09]}, "guest_Voronoi_volume_A3": 9.8, "largest_move_of_the_host_A": 0.48, "guest_Bader_charge_e": -1.28, "segregation_energy_eV": -2.39}}], "lowest_form": {"segregation_energy_eV": {"r²SCAN": -4.1, "PBEsol": -3.94, "RPBE": -3.61}, "agreement": "The methods agree on the sign. In r²SCAN, PBEsol and RPBE the interface binds the guest. They span 0.49 eV, or 12% of the largest."}, "cohesion": {"method": "The cell is parted between its two materials by 13 Å of vacuum, with a dipole correction, and relaxed. The change in the work of separation is the guest's energy on the faces less that in its lowest form at the interface (Rice and Wang's measure), so a positive one strengthens it and a negative one embrittles it. This is ideal brittle parting, with no plasticity, and it matters only as far as the guest gathers there. r²SCAN relaxed 5 of the potential's forms on the faces. The two materials stay joined at the cell's second interface.", "lab_check": "This sort missed its lab check, of the sign of a guest's effect on adhesion. With the guest in the lowest form that counted on either face, r²SCAN (in some cases r²SCAN+rVV10) had the right sign in 12 of 13 cases where it lowers a measured adhesion, and in 6 of 11 where it raises one (3 of 11 before we found values on oxides' faces unsound, and stopped counting them). With the guest kept on the wire's face those were 9 of 13 and 9 of 11. Most of the measurements are loose, and a bare face can be far more reactive than a real one.", "doubts": ["The bare oxygen-rich face is far more reactive than a real one, and the lowest way of pairing its oxygens wasn't searched for.", "Some of these results are doubtful; see the notes after them."], "with_the_guest_on_the_face_of_the_wire": {"form": "added, 0.7 Å beneath the outermost plane of the face of RhAl, though open to the vacuum, near a site of Al, whose atom it has pushed out", "r²SCAN": {"site_without_the_guest": {"neighbours": "3 Rh at a mean 2.41 Å and 2 Al at a mean 3.38 Å"}, "guest_to_the_pushed_atom_A": 3.68, "guest_off_that_site_A": 0.65, "guest_to_neighbours_A": {"Rh": [1.84, 1.93, 1.93]}, "largest_move_of_the_host_but_for_the_pushed_atom_A": 0.14, "guest_Bader_charge_e": -0.45, "change_in_work_function_eV": 0.12, "segregation_energy_eV": -3.87}, "change_in_work_of_separation_eV_per_guest": {"r²SCAN": 0.23, "PBEsol": 0.23, "RPBE": 0.12}, "at_this_coverage": {"r²SCAN": {"J_m2": 0.03, "percent_of_the_clean_work": 0.6}}, "agreement": "The methods agree on the sign. In r²SCAN, PBEsol and RPBE it raises the work of this parting, which may not be the easiest. They span 0.11 eV, or 48% of the largest."}, "with_the_guest_on_the_face_of_the_other_material": "No value is given. That parting may be the easier one.", "notes_on_the_results": {"doubts": ["In r²SCAN, PBEsol and RPBE, on the faces, the cell without the guest is magnetic, and the guest can change its moments.", "The clean RhAl parts more easily within itself, so this isn't where the joint would break, and its own atoms may also gain by staying on the other face.", "So its faces are metastable, and the value of a guest that disturbs them is unsure by up to about 2.0 eV."]}}, "structure": {"about": "The lowest form at the interface, relaxed in r²SCAN, in Å, from the guest outwards. The interface is normal to z.", "cell": [[0.0, 8.425, 0.0], [-14.893, 0.0, 0.0], [0.569, 0.2, 23.412]], "atoms": "C 0.00 0.00 0.00; Rh -0.02 -1.61 -0.78; Rh 1.40 0.66 -1.19; Rh -1.46 0.68 -1.14; Al -0.02 2.66 -0.63; O -1.38 0.70 2.29; Al -2.65 0.51 1.17; O -0.17 2.88 1.22; Si -0.34 1.87 2.51; O -2.75 -1.31 1.00; Al 0.02 0.56 -3.21; Al -2.79 -1.56 -0.85; O 1.07 1.24 2.97; Al 2.92 -1.54 -0.82; O 2.96 -1.41 0.91; Rh 1.54 -1.54 -3.12; Rh -1.45 -1.54 -3.17; O 1.21 -3.29 1.54; O 1.59 -1.36 3.23; Si 2.32 -2.26 2.10; Al -0.40 -3.70 1.07; O 3.59 1.70 0.66; Al 3.01 2.65 -0.76; Al -2.96 2.74 -0.67; Si 1.16 -0.02 3.99; Rh -1.43 -3.75 -1.18; O -3.32 2.30 1.12; Rh 1.52 -3.78 -1.04; Al -2.96 0.57 -3.15; Rh -1.47 2.66 -3.15; Rh 1.53 2.69 -3.12; Al 3.03 0.58 -3.14; O -1.64 -3.32 2.47; Si -3.16 -2.56 1.99; Rh -4.40 0.52 -1.16; Rh 4.43 0.50 -1.14; O -0.28 -0.24 4.70; O -0.89 2.85 3.67; Al 0.07 -3.64 -3.10; O -4.17 0.55 2.46; O -3.60 -1.82 3.36; Al 0.04 -1.53 -5.20; Si 4.74 2.04 1.78; O 3.53 -3.09 2.80; Rh 1.53 0.58 -5.24; Rh -1.46 0.58 -5.26; Si -4.78 2.02 1.87; O -4.10 -3.56 1.25; Si -4.03 -0.34 3.86; O 2.23 0.35 5.13; Rh -4.43 -1.53 -3.09; Al 3.00 -3.63 -3.07; Al -2.99 -3.63 -3.10; O -2.90 0.29 4.82; Rh 4.51 -1.51 -3.10; O 4.00 2.76 3.02; Rh -4.38 -3.60 -0.99; Al 0.03 2.69 -5.17; Si -1.51 0.14 5.66; Rh 4.47 -3.67 -1.16; Si -1.43 -4.11 3.98; O -0.31 -3.40 4.88; O 5.47 0.73 2.39; Rh -4.44 2.71 -3.07; Rh 4.51 2.69 -3.09; Al -5.86 -1.51 -0.64; Al -2.95 -1.53 -5.18; O -5.83 1.89 0.67; Al 3.02 -1.53 -5.16; Al 5.95 -1.47 -0.85; O 2.11 3.94 4.49; O -6.25 -1.32 1.08; O 4.63 -0.58 4.49; Rh -1.46 -3.64 -5.22; Al -2.95 2.69 -5.18; Rh 1.53 -3.63 -5.22; Al 3.02 2.69 -5.16; O 5.84 2.89 0.98; Al -5.94 2.78 -0.87; Si 3.57 4.09 3.81; Al 6.02 2.69 -0.76; Al -5.94 0.59 -3.10; O -1.21 1.52 6.44; Al 6.00 0.60 -3.06; Si 3.71 0.04 5.66; O 6.38 -2.46 0.58; O -5.46 2.75 3.14; Rh -4.44 0.60 -5.21; O -2.88 4.24 4.62; Rh 4.51 0.59 -5.21; Si 1.06 -3.95 5.60; Si 5.94 -0.19 3.62; O -1.66 -1.04 6.74; O -5.47 -0.37 4.52; O 1.65 -2.69 6.41; Al 0.04 0.58 -7.36; O 0.77 3.25 6.60; O 6.70 -1.48 3.02; Rh -7.40 0.56 -1.14; Al -5.90 -3.61 -3.02; Rh -1.46 -1.51 -7.29; Rh 1.53 -1.53 -7.29; Al 5.98 -3.62 -3.10; O 4.30 1.43 6.23; Si -0.10 2.17 7.43; Rh -4.44 -3.62 -5.21; Rh 4.51 -3.62 -5.20; O -3.84 -2.45 6.36; O 3.65 -1.02 6.88; Rh 1.52 2.69 -7.27; Rh -1.45 2.68 -7.30; O 4.65 -4.06 4.98; Al -2.95 0.58 -7.35; Al 3.02 0.58 -7.32; Si -4.12 -3.84 5.60; Si 7.47 -2.18 1.78; Al -5.92 -1.52 -5.15; Al 6.00 -1.51 -5.14; O -6.82 -3.56 2.38; O -5.46 -3.65 4.73; O 0.87 1.00 8.01; Rh -7.40 -1.51 -3.08; Al 0.03 -3.64 -7.32; Si -2.72 -2.02 7.45; Si 2.63 -2.08 7.53; Al -5.92 2.70 -5.14; Al 6.00 2.70 -5.15; Si -6.39 4.00 3.65; Rh -7.46 -3.67 -1.13; O 6.97 0.53 4.65; Rh -7.40 2.72 -3.09; O -4.23 3.37 6.65; Si -6.59 0.24 5.51; Rh -4.43 -1.51 -7.29; Rh 4.51 -1.52 -7.25; Al -2.93 -3.62 -7.33; Al 3.02 -3.64 -7.33; O -6.07 1.64 6.11; O -1.98 -3.37 7.92; Rh -4.43 2.71 -7.28; Rh 4.51 2.70 -7.26; O 1.76 -1.35 8.69; O -4.21 1.01 7.88; Rh -7.41 0.60 -5.20; O 7.15 3.57 4.44; O -0.79 2.89 8.68; Si -5.13 2.19 7.30; Si 6.13 4.18 5.56; Si 5.12 2.07 7.46; Si 1.14 0.01 9.25; O 6.61 -2.79 6.06; Al -5.91 0.59 -7.32; O -3.39 -1.30 8.72; Al 5.99 0.59 -7.32; O 3.53 -3.24 8.19; Al 0.04 -1.54 -9.40; Rh 1.53 0.58 -9.41; Rh -1.44 0.56 -9.43; O -6.79 -0.79 6.73; O 6.07 3.22 6.87; Rh -7.40 -3.61 -5.19; Al 0.03 2.69 -9.42; O 4.08 2.66 8.57; Al 3.02 -1.52 -9.37; Si -3.80 0.18 9.22; Al -2.93 -1.51 -9.46; Al -5.93 -3.62 -7.32; Al 6.01 -3.63 -7.29; Si -1.29 -4.09 9.19; Rh -1.46 -3.61 -9.38; Rh 1.51 -3.67 -9.35; Al 3.02 2.67 -9.35; Al -2.94 2.69 -9.39; O 6.02 0.95 8.18; O -0.11 -3.18 9.77; O -0.10 -0.11 10.29; O -2.61 0.92 10.00; Rh -4.43 0.59 -9.39; Rh 4.51 0.57 -9.36; Rh -7.41 -1.50 -7.26; Si 7.36 -2.10 7.30; O 2.16 0.69 10.38; O 6.32 -1.64 8.47; Rh -7.40 2.69 -7.26; Si 3.60 4.01 9.28; O -6.50 -3.13 7.96; O -6.02 2.78 8.50; Rh -4.43 -3.61 -9.38; Rh 4.53 -3.64 -9.35; O 2.19 3.88 10.08; Si 6.02 -0.26 9.25; O 4.61 -0.34 10.05; Al 5.99 -1.53 -9.36; Al -5.95 -1.52 -9.40; O -5.00 -0.02 10.29; Al 5.99 2.70 -9.37; O -2.30 4.09 10.44; Al -5.93 2.70 -9.41; Rh 1.53 -1.71 -11.32; Rh -1.34 -1.65 -11.41; Al 0.98 -3.55 11.07; Al 0.08 0.62 -11.68; Rh -1.45 2.65 -11.34; Rh 1.59 2.63 -11.34; Si -6.31 4.22 9.16; Al 3.72 0.64 11.29; O -5.11 -3.73 10.11; Al -2.29 0.74 11.70; Rh -7.39 0.59 -9.38; O 4.65 -3.99 10.50; Rh 4.50 -1.61 -11.32; Rh -4.50 -1.55 -11.35; Al 3.07 -3.64 -11.42; Rh 4.43 2.48 -11.32; Al -2.97 -3.53 -11.52; Rh -4.42 2.62 -11.32; Rh -7.41 -3.62 -9.35; O 7.15 0.03 10.38; Al 6.04 0.61 -11.51; O 7.25 4.06 10.08; Al -5.98 0.65 -11.64; Al 6.37 -3.52 11.36; Al -5.91 -3.63 -11.59; Rh -7.54 -1.70 -11.35; Rh -7.48 2.66 -11.35"}, "run_times": ["relaxations with the learned potential PET-MAD, which propose the guest's sites, 4 runs (128 to 224 atoms): 115 to 1,706 s each on 16 vCPUs (AMD EPYC).", "r²SCAN relaxation, 3 runs (128 to 129 atoms): 124 to 221 s each on 8 vCPUs (AMD EPYC, Intel Xeon).", "r²SCAN single point, with a search for lower electronic states, in the DFT code, 12 runs (128 to 225 atoms): 39 to 262 s each on one H200.", "r²SCAN single point, with a search for lower electronic states, in the DFT code, 2 runs (129 atoms): 408 to 411 s each on 16 vCPUs (AMD EPYC, Intel Xeon).", "PBEsol stresses of the perfect crystal, for its lattice, in the DFT code (2 atoms): 10 s on 16 vCPUs (AMD EPYC).", "PBEsol single point, with a search for lower electronic states, in the DFT code (129 atoms): 117 s on 16 vCPUs (AMD EPYC).", "PBEsol single point, with a search for lower electronic states, in the DFT code, 5 runs (128 to 225 atoms): 21 to 78 s each on one H200.", "RPBE stresses of the perfect crystal, for its lattice, in the DFT code (2 atoms): 8 s on 16 vCPUs (AMD EPYC).", "RPBE single point, with a search for lower electronic states, in the DFT code (129 atoms): 215 s on 16 vCPUs (AMD EPYC).", "RPBE single point, with a search for lower electronic states, in the DFT code, 5 runs (128 to 225 atoms): 27 to 74 s each on one H200.", "r²SCAN relaxation, 7 runs (224 to 225 atoms): 18 to 75 s each on one H200.", "r²SCAN relaxation, 13 runs (224 to 225 atoms): 265 to 998 s each on 16 vCPUs (AMD EPYC, Intel Xeon).", "r²SCAN relaxation, 5 runs (224 to 225 atoms): 50 to 89 s each on one H100.", "r²SCAN single point, with a search for lower electronic states, in the DFT code, 2 runs (225 atoms): 231 to 268 s each on one H100.", "PBEsol single point, with a search for lower electronic states, in the DFT code (225 atoms): 92 s on one H100.", "RPBE single point, with a search for lower electronic states, in the DFT code (225 atoms): 105 s on one H100."]}